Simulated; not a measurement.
{"formula": "Ag4SbTe4", "space_group": "C2/m", "property": "Mössbauer parameters", "of": {"nucleus": "121Sb"}, "method": {"name": "r²SCAN+rVV10", "program": "dft", "known_error": "In our tests its isomer shifts missed 16 measured ones by 0.5 mm/s on average, and its quadrupole couplings missed 83 measured ones of various elements, three of them Sb's, by 10% in the median."}, "notes": ["The parameters are for atoms at rest. Velocities are for the γ ray of 37.13 keV. The coupling is eQVzz, for the ground level's tabulated quadrupole moment Q of −543 mb (Stone, IAEA, INDC(NDS)-0833, 2021).", "The isomer shift is against InSb, from the density at the nucleus by a straight line that is fitted to the measured shifts of 16 sites. In our tests that line put InSb itself at +0.47 mm/s, and not at zero. How well it ranks similar crystals hasn't been tested.", "Spin–orbit coupling is left out, which can move the gradients at and beside Sb and Te. In our tests it moved some heavy elements' by next to nothing, and Bi's in Bi₂Se₃ by over half."], "structure": {"cell": {"a": 13.77, "b": 4.249, "c": 11.224, "beta": 131.72}, "sites": [["Ag", "4i", 0.1566, 0, 0.784], ["Ag", "4i", 0.3202, 0, 0.6069], ["Sb", "2a", 0, 0, 0], ["Te", "4i", 0.2856, 0, 0.3293], ["Te", "4i", 0.4203, 0, 0.1169]], "relaxed_in": "r²SCAN+rVV10", "starting_structure": "a calculated one from the Alexandria database"}, "values": {"sites": {"Sb": {"isomer_shift_mm_per_s": -5.39, "quadrupole_coupling_mm_per_s": -1.17, "Vzz_1e21_V_per_m2": 2.66, "asymmetry": 0.73, "Vzz_axis": "towards a neighbouring Te"}}}, "ground_state": {"method": "r²SCAN+rVV10", "program": "dft", "energy_above_hull_meV_per_atom": 79, "magnetic_order": "none"}, "notes_on_the_results": {"notes": ["By Löwdin's projections, Sb's valence shell holds 1.90 s and 2.75 p electrons, of which the p orbital along the axis of Vzz holds 0.91 electrons, and the two across it 0.92 each on average. These counts move charge from anions to cations, so they compare only between sites with like neighbours, and to about 0.03 electron. In our tests an imbalance of under 0.2 electron followed the gradient poorly. In a few test crystals an s electron was worth about −19 mm/s of shift, and a p electron +1."]}, "run_times": {"this_property": ["r²SCAN+rVV10 single point with electric field gradients, 2 runs (9 atoms): 35 s (810 k-points) and 65 s (1,728 k-points) on 16 vCPUs (Intel Xeon).", "r²SCAN+rVV10 single point (9 atoms, 400 k-points): 36 s on 16 vCPUs (Intel Xeon).", "Together these used 36 vCPU-minutes."]}}